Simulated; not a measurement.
{"formula": "Sr2Mg3Pd2", "space_group": "C2/m", "property": "phonon-limited electrical resistivity", "method": {"name": "Harmonic phonons and their coupling to the electrons by linear response in r²SCAN, without spin–orbit coupling, and then the Boltzmann equation, whose result our own script scales to the converged plasma energy", "program": "dft", "known_error": "In our tests it gave 0.35 to 1.6 times the measured resistivities of 37 compounds, and typically 0.85 times."}, "notes": ["The mesh of phonons stands for a supercell 13 Å wide. The electrons' smearing of 0.4 eV, with which the phonons were calculated, can hide a weak charge-density wave. For the sums over the Fermi surface, the phonons and their coupling were interpolated onto a much denser mesh.", "The resistivity that is given without an axis is the inverse of the conductivity's mean over directions, the mean free path is a mean too, and the plasma energy a root mean square.", "In our tests on 20 superconductors, λ in r²SCAN was typically 1.5 times the value inferred from experiment."], "values": {"resistivity_300K_microohm_cm": 17, "principal_resistivity_300K_microohm_cm": [16, 16, 20], "directions_of_principal_resistivity": ["along b", "at 51° to a", "at 25° to c"], "resistivity_rise_300K_percent_per_K": 0.35, "resistivity_77K_microohm_cm": 3.1, "resistivity_of_8nm_wire_along_best_of_three_axes_300K_microohm_cm": 31, "current_weighted_mean_free_path_300K_nm": 11, "drude_lifetime_300K_fs": 16, "electronic_thermal_conductivity_by_wiedemann_franz_300K_W_per_m_K": 43, "plasma_energy_eV": 4.2, "principal_plasma_energy_eV": [3.9, 4.4, 4.4], "directions_of_principal_plasma_energy": ["at 31° to c", "at 57° to a", "along b"], "root_mean_square_fermi_speed_1e6_m_per_s": 0.57, "states_of_both_spins_at_fermi_level_per_eV_per_atom": 0.53, "electron_phonon_coupling_lambda": 0.27, "transport_electron_phonon_coupling": 0.26, "phonon_energy_below_which_half_of_the_transport_coupling_lies_meV": 11, "phonon_energy_below_which_half_of_the_resistivity_at_77K_lies_meV": 9.3}, "structure": {"cell": {"a": 11.308, "b": 4.36, "c": 7.951, "beta": 115.82}, "sites": [["Sr", "4i", 0.3598, 0, 0.2211], ["Mg", "2a", 0, 0, 0], ["Mg", "4i", 0.1475, 0, 0.4323], ["Pd", "4i", 0.3642, 0, 0.7912]], "relaxed_in": "r²SCAN", "starting_structure": "a calculated one from the Alexandria database"}, "ground_state": {"method": "r²SCAN", "program": "dft", "energy_above_hull_meV_per_atom": 11, "magnetic_order": "none"}, "notes_on_the_results": {"notes": ["In μΩ cm, the resistivity is 1207 times the transport coupling, λ_tr, over the square of the plasma energy in eV, times 0.97 for how fully 300 K excites the phonons, and times 1.00 for the rest: the current favours the states that scatter least, and the bands change within kT of the Fermi level. The rise with temperature and the value at 77 K are by Ziman's formula, which at 77 K lay 10 to 80% above the full Boltzmann equation in our tests.", "The wire is a square one along b, the best of three directions at right angles, whose walls scatter every electron diffusely. Wires in other directions may differ: in our two tests on cubic metals, they gave up to 7% more in NiAl, and about twice as much in ReO₃.", "The mean free path isn't scaled to the converged plasma energy, and its convergence with the mesh for the Fermi surface wasn't checked. With an eighth of the points on the mesh for the Fermi surface, the resistivity comes out within 1%, and the wire's differs by under 1%. The full mesh's density of states is within 3% of the converged one. The phonons' own mesh wasn't refined. At q = (0, 0, 0.5), q = (0.5, 0.5, 0), q = (0.5, 0.5, 0.5), q = (0.5, 0.5, −0.5) and q = (1, 0, 0) in the reciprocal axes of the cell that is given, where a distortion would double the primitive cell, the phonons are merely interpolated, so an instability there could be missed."]}, "run_times": {"this_property": ["r²SCAN single point (7 atoms, 60 k-points): 7 s on 4 vCPUs (Intel Xeon).", "r²SCAN single point (7 atoms, 525 k-points): 5 s on 16 vCPUs (AMD EPYC).", "r²SCAN relaxation (7 atoms, 240 k-points, 2 steps): 10 s on 16 vCPUs (Intel Xeon).", "r²SCAN DFPT electron–phonon coupling with its ground state, Boltzmann resistivity and Eliashberg equations (7 atoms, 324 k-points, 12-point q-mesh, 6,144-point fine k- and q-mesh): 30 min on 60 vCPUs (Intel Xeon).", "Together these used 30 vCPU-hours."]}}